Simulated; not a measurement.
{"formula": "BaYCoMnO5", "space_group": "Cm", "property": "electric field gradients and quadrupole couplings", "method": {"name": "r²SCAN+U (U = 2.3 eV on Co and 1.7 eV on Mn)", "program": "dft", "known_error": "In our tests on 74 crystals, none a known magnet or with a U, 83 quadrupole couplings lay typically 10% from the measured ones, but small ones can be far off, and in four salts with nearly degenerate d orbitals Fe's Mössbauer splittings were mostly 1.6 to 3 times too large."}, "notes": ["The gradients are for atoms at rest. Vzz is the tensor's principal value of largest size. A coupling is the size of eQVzz/h, for the isotope's tabulated quadrupole moment Q (Stone, IAEA, INDC(NDS)-0833, 2021). A site's number counts its element's sites in the structure's order.", "The remaining notes are on the crystal's structure and ground state.", "r²SCAN+U can choose the wrong magnetic order, or give one to a crystal that really has none.", "With a U, an order of the d orbitals can distort a crystal far more than it really does."], "caution": "The crystal's structure or ground state is in some doubt; see the notes after the results.", "structure": {"cell": {"a": 7.813, "b": 7.776, "c": 8.54, "beta": 117.19}, "sites": [["Ba", "2a", 0, 0, 0], ["Ba", "2a", 0.4988, 0, 0.0013], ["Y", "2a", 0.2388, 0, 0.4839], ["Y", "2a", 0.7374, 0, 0.4829], ["Co", "4b", 0.3759, 0.2511, 0.2551], ["Mn", "4b", 0.109, 0.25, 0.7244], ["O", "2a", 0.0855, 0, 0.6777], ["O", "2a", 0.3999, 0, 0.3078], ["O", "2a", 0.5855, 0, 0.6773], ["O", "2a", 0.9006, 0, 0.3085], ["O", "4b", 0.1467, 0.2501, 0.303], ["O", "4b", 0.2387, 0.2501, 0.988], ["O", "4b", 0.3341, 0.25, 0.6748]], "relaxed_in": "r²SCAN+U (U = 2.3 eV on Co and 1.7 eV on Mn)", "starting_structure": "a calculated one from the Materials Project"}, "values": {"sites": {"Ba1": {"Vzz_1e21_V_per_m2": 11.5, "asymmetry": 0.07, "isotope": "137Ba", "quadrupole_coupling_size_MHz": 65.9, "highest_NQR_line_MHz": 33.0}, "Ba2": {"Vzz_1e21_V_per_m2": 11.6, "asymmetry": 0.02, "isotope": "137Ba", "quadrupole_coupling_size_MHz": 65.9, "highest_NQR_line_MHz": 33.0}, "Y1": {"Vzz_1e21_V_per_m2": -0.63, "asymmetry": 0.24}, "Y2": {"Vzz_1e21_V_per_m2": -0.62, "asymmetry": 0.03}, "Co": {"Vzz_1e21_V_per_m2": -9.11, "asymmetry": 0.3, "isotope": "59Co", "quadrupole_coupling_size_MHz": 92.5, "highest_NQR_line_MHz": 19.6}, "Mn": {"Vzz_1e21_V_per_m2": -2.16, "asymmetry": 0.07, "isotope": "55Mn", "quadrupole_coupling_size_MHz": 17.2, "highest_NQR_line_MHz": 5.16}, "O1": {"Vzz_1e21_V_per_m2": 7.78, "asymmetry": 0.23, "isotope": "17O", "quadrupole_coupling_size_MHz": 4.82, "highest_NQR_line_MHz": 1.43}, "O2": {"Vzz_1e21_V_per_m2": 7.04, "asymmetry": 0.4, "isotope": "17O", "quadrupole_coupling_size_MHz": 4.35, "highest_NQR_line_MHz": 1.27}, "O3": {"Vzz_1e21_V_per_m2": 7.75, "asymmetry": 0.23, "isotope": "17O", "quadrupole_coupling_size_MHz": 4.8, "highest_NQR_line_MHz": 1.42}, "O4": {"Vzz_1e21_V_per_m2": 7.08, "asymmetry": 0.32, "isotope": "17O", "quadrupole_coupling_size_MHz": 4.39, "highest_NQR_line_MHz": 1.29}, "O5": {"Vzz_1e21_V_per_m2": 7.07, "asymmetry": 0.23, "isotope": "17O", "quadrupole_coupling_size_MHz": 4.38, "highest_NQR_line_MHz": 1.3}, "O6": {"Vzz_1e21_V_per_m2": 5.59, "asymmetry": 0.1, "isotope": "17O", "quadrupole_coupling_size_MHz": 3.46, "highest_NQR_line_MHz": 1.04}, "O7": {"Vzz_1e21_V_per_m2": 7.71, "asymmetry": 0.25, "isotope": "17O", "quadrupole_coupling_size_MHz": 4.77, "highest_NQR_line_MHz": 1.41}}}, "ground_state": {"method": "r²SCAN+U", "program": "dft", "energy_above_hull_meV_per_atom": 40, "magnetic_order": "ferrimagnetic", "kind_of_order_is_decided_in_this_method": false}, "notes_on_the_results": {"notes": ["By Löwdin's projections, Co's d orbitals hold 7.22 electrons, and dxy + dx²−y² − (dxz + dyz)/2 − dz² is −0.36, with z along the axis of Vzz. These counts move charge from anions to cations, so they compare only between sites with like neighbours, and to about 0.03 electron. A positive imbalance makes Vzz more positive, but uneven p orbitals, which aren't counted, often outweigh it.", "At Ba1, Ba2, Y1, Y2, Mn, O1, O2, O3, O4, O5, O6 and O7, a coarser mesh of k-points may change the gradient by up to a quarter, or by 0.04 × 10²¹ V/m² where it is small.", "The gradients are those of the magnetic state, whose order, uneven filling of the orbitals or slight distortion can give a site a gradient or an asymmetry that the structure's symmetry forbids. Where it makes a site's atoms differ, the largest is given. Vzz runs from −9.11 to +8.77 at Co and from −2.16 to −1.91 at Mn. An NQR line leaves out the hyperfine field of that order, which would split it.", "The remaining notes are on the crystal's structure and ground state.", "The crystal's structure is within 0.1 Å of space group P4mm.", "The crystal's relaxation began in space group Fmm2 with 18 atoms in the primitive cell, and didn't keep that symmetry.", "Another structure of this formula, one from the Materials Project in space group P4/nmm, lies 31 meV per atom below the crystal.", "The electrons with a U may settle in several states, and this is the lowest that a search found in this cell.", "The crystal comes out as a metal with its U, which suits insulators: a U favours moments, and an order of charges or orbitals that would open a gap can be missed."]}, "run_times": {"this_property": ["r²SCAN+U single point with electric field gradients, 2 runs (18 atoms, spin-polarised): 4.4 min (432 k-points) and 9.5 min (960 k-points) on 16 vCPUs (AMD EPYC).", "r²SCAN+U single point (18 atoms, 432 k-points, spin-polarised): 5.7 min on 16 vCPUs (AMD EPYC).", "Together these used 5.2 vCPU-hours."]}}